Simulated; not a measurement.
{"formula": "Sr3W2O9", "space_group": "C2/c", "property": "point defect", "of": {"defect": "F on O's site", "site": ["O", "8f", 0.1202, 0.4829, 0.9124]}, "method": {"name": "r²SCAN supercell at one k-point, searched from several starting structures in PBEsol, corrected for its size, and set against HSE06's band edges", "program": "VASP 6.6.1, with our DFT code for the band edges and the permittivity, and pydefect 0.10.1 for the correction", "known_error": "Twenty donors' levels were 0.15 eV from measured ones on average, but the seven deeper than 0.1 eV were 0.4 off and the worst 1.4; formation energies were 0.5 eV off for Schottky and Frenkel pairs, nearly all in halides, and a like calculation of neutral oxygen vacancies was 0.8 eV off."}, "notes": ["Only the nearest neighbours are listed, so longer bonds may be left out. In such a compound of W, HSE06's gap may be too wide as well as too narrow, and the levels' depths err with it. The edges' error also passes into the formation energies of charged states, and of those with a shallow or localised carrier.", "The remaining notes are on the crystal's structure and ground state.", "The measured crystal that matches it was made under high pressure, and may be only metastable at normal pressure.", "In a wide-gap oxide of Ti, V, Nb, Ta, Mo or W, the gap in r²SCAN is typically 0 to 15% below the measured edge of absorption, by our tests."], "caution": "Some of these results are doubtful; see the notes after them.", "structure": {"cell": {"a": 9.666, "b": 5.585, "c": 13.778, "beta": 103.15}, "sites": [["Sr", "4e", 0, 0.2405, 0.25], ["Sr", "8f", 0.1036, 0.2517, 0.5629], ["W", "8f", 0.1988, 0.259, 0.844], ["O", "4e", 0, 0.7472, 0.25], ["O", "8f", 0.1163, 0.2061, 0.0906], ["O", "8f", 0.1202, 0.4829, 0.9124], ["O", "8f", 0.158, 0.0075, 0.4061], ["O", "8f", 0.2441, 0.4295, 0.2614]], "relaxed_in": "r²SCAN", "starting_structure": "a measured one from the Crystallography Open Database"}, "values": {"host_band_gap_eV": 4.3, "stable_charges": [1, 0], "further_charges_may_be_stable": true, "transition_levels": [{"charges": "+1/0", "above_valence_band_eV": 3.57, "below_conduction_band_eV": 0.73, "kind": "electron localised at the defect"}], "formation_energy_with_fermi_level_at_valence_band_top_eV": {"+1": -2.72, "0": 0.85}, "formation_energy_with_fermi_level_in_mid_gap_eV": -0.57, "growth_for_these_energies": {"favours_the_defect": "most", "chemical_potentials_from_elements_at_0_K_eV": {"F": -4.99, "O": -3.65}, "in_equilibrium_with": ["the phases into which the crystal would decompose, in its place", "elemental W", "solid SrWO₄ from the Materials Project", "solid SrF₂ from the Materials Project"]}, "unpaired_electrons": {"+1": 0, "0": 1}, "capture_of_a_carrier": {"charge_before": 0, "captures": "hole", "zero_phonon_line_eV": 3.57, "relaxation_energy_eV": 1.03, "mean_phonon_energy_meV": 77, "huang_rhys_factor": 13.3, "classical_barrier_to_nonradiative_capture_eV": 1.56, "emission_peak_if_radiative_eV": 2.54, "emission_width_at_300_K_eV": 0.7}}, "ground_state": {"method": "r²SCAN", "program": "our DFT code", "energy_above_hull_meV_per_atom": 17, "magnetic_order": "none"}, "notes_on_the_results": {"notes": ["Charges from +1 to −1 were calculated, in a supercell of 84 atoms whose images lie 9.7 Å apart. There, at one mean-value k-point, away from Γ, VASP relaxed nine defect structures with PBEsol, and then, with r²SCAN, the best at each charge that the defect held. A relaxation stops, often at its first step in the second functional, once it is predicted to gain under 4 meV more in the first or 8 meV in the second, and that gain is counted. One that runs out of steps may have up to 50 meV left. The size correction (after Kumagai and Oba) uses a static permittivity of 20 to 72 by axis. Of three sites it is on the one that is lowest at a charge of +1, by 0.06 and 0.23 eV in PBEsol. Its other charges were started only there, and on another site its levels may differ. Of the five sites that O has, only three were calculated.", "Aligned by the mean electrostatic potential, HSE06's valence-band top lies 0.73 eV below r²SCAN's, and its conduction-band bottom 0.36 eV above r²SCAN's, whose gap is 3.20 eV with the supercell's settings. These values leave out spin–orbit coupling, which narrows the ground state's gap by 0.07 eV. Unless it is said below, a deep level stays put while those edges move, so its depth changes by that edge's shift.", "At the level (+1/0) the electron is localised on a single W (one with 1 F and 5 O neighbours). Its energy is taken from the orbital that it fills, in the distorted cell with that orbital empty, since r²SCAN would spread it out, and moves with the conduction-band bottom from r²SCAN to HSE06. It isn't known whether the defect can turn negative, since no starting structure put a second electron into the first one's distortion.", "At a charge of +1, it has 1 W at 2.08 Å and 3 Sr at 2.57 to 2.82 Å, where O had 1 W at 1.83 Å and 3 Sr at 2.58 to 2.75 Å. At a charge of 0 the defect has the localised electron. 68% of its orbital is on one W, with 16% in all on two O nearby. The W's 5 bonds to O, of 1.81 to 2.08 Å, lengthen by between 0.00 and 0.10 Å, and its bond to F, of 2.08 Å, lengthens by 0.01 Å.", "These energies put the crystal 17 meV per atom above its competing phases of other formulas, which is within the functional's error, so it is taken as level with them, which narrows the chemical potentials' range or fixes them.", "At a charge of 0 the defect can capture a hole from the valence-band top, which frees 3.57 eV. The atoms then move, by 2.3 amu^½ Å in mass-weighted distance, and give 1.03 eV to phonons, so the emission peaks at 2.54 eV. Of that relaxation, 0.36 eV is the correction for the cell's size, mostly for the ions' polarisation beyond it. The motion and its forces are only those within the cell. By the forces that set off that motion, the phonons' mean energy is 77 meV, and so the Huang–Rhys factor is 13. That makes the band 0.67 eV wide at half its height in the cold, and 0.70 eV at 300 K. The two states' parabolas cross 1.6 eV up, which is the classical barrier to capture without light. Any error in HSE06's gap passes into these energies. Stiff modes rule the phonons' mean energy, so the Huang–Rhys factor is a lower bound. The hole is taken from its band's edge, though by this method it first traps itself in this crystal, by 0.78 eV, which would lower the zero-phonon line by as much. In our tests in GaN, this method's emission peaks were 0.15 to 0.9 eV too low.", "At a charge of −1 the extra electrons spread widely from each of the search's usual starting structures that settled in PBEsol, whose conduction band lies too low. So three distorted starting structures were relaxed again at a k-point where that band lies 0.11 eV higher. None gave a settled structure with those electrons localised in the gap. A DX centre isn't ruled out.", "By this method an electron also traps itself in the perfect crystal, by 0.38 eV, so no more than the rest of its depth binds it to the defect.", "F₂ and O₂ are taken as no richer than at 1000 K and 1 bar, and all else is at 0 K. With the Fermi level less than 2.72 eV above the valence-band top its energy is below zero, so it would form until it had pushed the Fermi level back."]}, "run_times": {"this_property": ["Our DFT code, r²SCAN single point (28 atoms, 30 k-points): 15 s on 4 vCPUs (Intel Xeon 6975P-C).", "Our DFT code, HSE06 single point with band energies (28 atoms, 15 k-points, bands at 5 k-points): 2.0 min on 16 vCPUs (AMD EPYC).", "Our DFT code, r²SCAN single point with band energies (28 atoms, 54 k-points, bands at 4 k-points): 16 s on 4 vCPUs (AMD EPYC 9R45).", "Our DFT code, r²SCAN DFPT Γ-point phonons, permittivity and Born charges with their ground state (28 atoms, 30 k-points, further k-points of its own for the field's response): 6 s on one H100 GPU.", "Our DFT code, r²SCAN DFPT Γ-point phonons with their ground state (28 atoms, 120 k-points): 3.7 min on 16 vCPUs (Intel Xeon).", "pydefect, finite-size charge corrections, 11 runs: 2 to 4 s each on 4 vCPUs (AMD EPYC), summing to 35 s.", "Its runs, timed or not, include those on the perfect crystal, and any on an element, but not those behind its hull of competing phases."]}}